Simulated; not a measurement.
{"material": "amorphous SiO₂/largely crystalline HfO₂ with an oxide layer of 50% Ra and 50% Th", "family": "dipole layers between amorphous silica and largely crystalline hafnia", "design": {"dopant": "Ra", "codopant": "Th", "share": 50}, "added_cations_1e14_per_cm2": {"Ra": 3.63, "Th": 3.63}, "method": "Learned potentials made this structure. NEP89 quenched the two films, and PET-MAD relaxed them, and then, with every mass set to 25 u, melted the middle of the stack at 5000 K, held it at 3200 K for 4.5 ps, cooled it to 1400 K in 9 ps and then to 100 K, and relaxed it. r²SCAN at 500 eV (PAW, Γ point, dipole correction) then relaxed it for up to 12 steps, towards 0.12 eV/Å. Atoms tagged 0 stayed where the potentials put them, and those tagged 2 moved as one body. The undoped stacks' and crystalline oxides' values were calculated beforehand in the DFT code, with the same PAW files. A threshold shift is the vacuum step of a blank, which is the same stack with a layer of HfO₂, less this stack's.", "check_against_measurements": "This method missed its check: for six elements, differences between mean shifts were 0.32 V off, where 0.25 was allowed and predicting no change gives 0.44. That supports a large change's direction, and not its size. The other quantities are unchecked. No measured shift was compared for Ra. No measured shift was compared for Th.", "limits": "There is no silicon channel, gate metal or fixed charge, and the layer was put at the interface by hand. The potentials have no explicit long-range electrostatics. PET-MAD's energies favour large dipoles more than r²SCAN's do, so it probably exaggerates differences between layers. The slab's free faces can set its gap. The melt's height is fixed by an assumed volume for each oxide, which the added thickness mostly repeats.", "note": "This is one small glass. Its step scatters from glass to glass by 0.6 to 1.2 V, depending on the layer, so only the mean of many is a prediction. A state's shares are as the DFT code divides it among the atoms, and another division would give other shares.", "zero_of_the_shifts": "The blank only adds HfO₂ to HfO₂, which should shift nothing, yet its vacuum step lies 0.26 ± 0.05 V from that of the stack with no layer, for an unknown cause. So the zero of these shifts is unsure by about that much, and those from the blank were mostly more negative than the measured ones.", "threshold_shift_of_all_cells_V": {"mean": -0.759, "standard_error": 0.076, "cells": 128, "mean_from_the_stack_with_no_layer": -0.494}, "r2SCAN": {"vacuum_step_hafnia_less_silica_eV": -0.893, "slab_gap_eV": 3.732, "highest_filled_state_shares": {"Si": 0.0, "O": 0.91, "Hf": 0.03, "Ra": 0.01, "Th": 0.05}, "lowest_empty_state_shares": {"Si": 0.0, "O": 0.43, "Hf": 0.55, "Ra": 0.0, "Th": 0.01}, "threshold_shift_V": -1.128, "largest_force_left_eV_per_angstrom": 0.184, "dopants": {"Ra": {"effective_coordination_number": 5.73, "oxygen_bond_angstrom": 2.781, "share_of_its_oxygens_on_Si": 0.41, "share_of_its_oxygens_on_Hf": 0.59}, "Th": {"effective_coordination_number": 5.77, "oxygen_bond_angstrom": 2.338, "share_of_its_oxygens_on_Si": 0.55, "share_of_its_oxygens_on_Hf": 0.41}}, "Si_O_Si_bridges": 42, "oxygens_on_one_Si": 12, "O_O_bonds": 0}, "structure_from_the_learned_potentials": {"cell_angstrom": [10.5, 10.5, 30.0], "elements": "Si O O Si O O Si O O O O O O O O O O O Si Si O Si O O O O Si Si O O Si O O Si Si O Si O Si Si O O O O Si Si O O O O O O O Si Si O O O Si Si Si O O Si O O O Si O O O Si O Hf Hf O Hf O O O Hf O O Hf O O O O O O Hf Hf Hf O O O O Hf O Hf Hf O O Hf Hf O O Hf O Hf Hf O Hf O Hf O Hf O O O O O Hf O O Hf O O O Hf O O O O O O O O O O O Hf O Hf O Ra O O O O Ra O O O O Th Th Th O Th O Ra O Ra", "tags": "11011001011100100110111101100100010001010000011110010010001101101000101011122212211221222112121122221112122112222112111122112212112121122122111211111111111111111111", "positions_angstrom": [[2.589, 9.535, 11.196], [3.159, 8.25, 12.078], [6.627, 9.704, 5.574], [9.177, 1.905, 11.995], [3.28, 6.649, 10.009], [6.718, 4.893, 7.768], [4.509, 2.993, 8.482], [5.856, 2.992, 9.38], [7.6, 8.615, 7.866], [7.698, 6.103, 15.093], [5.484, 7.309, 14.184], [2.392, 9.108, 18.485], [5.556, 5.339, 5.431], [1.045, 4.351, 6.092], [3.838, 9.887, 10.148], [8.348, 3.036, 8.432], [1.243, 9.675, 5.705], [7.622, 4.67, 10.348], [0.022, 6.011, 11.068], [0.204, 8.68, 6.482], [5.185, 1.815, 12.084], [4.745, 0.63, 15.583], [2.322, 2.596, 13.523], [10.235, 7.101, 9.931], [4.457, 6.346, 7.551], [8.067, 0.796, 12.238], [2.925, 6.648, 11.597], [7.862, 9.688, 6.651], [9.864, 2.401, 6.395], [0.292, 4.574, 10.424], [4.021, 10.445, 8.591], [7.293, 3.114, 5.983], [2.915, 6.08, 5.458], [0.539, 3.043, 10.002], [3.371, 5.82, 8.614], [4.822, 3.277, 6.902], [7.117, 3.914, 9.012], [9.067, 9.451, 9.925], [1.555, 5.878, 6.348], [6.33, 5.937, 14.248], [3.652, 4.265, 9.031], [3.831, 10.454, 5.471], [1.917, 5.953, 7.929], [3.85, 1.557, 8.681], [6.113, 4.17, 6.43], [1.624, 1.694, 12.394], [6.711, 0.13, 9.676], [9.25, 5.85, 12.091], [3.692, 5.57, 12.464], [1.891, 1.73, 6.324], [5.171, 9.845, 7.609], [1.744, 2.421, 10.923], [8.015, 0.734, 7.14], [0.844, 2.901, 6.828], [8.019, 4.778, 11.91], [9.223, 9.119, 5.973], [2.683, 10.059, 7.756], [0.941, 3.118, 8.442], [10.43, 8.679, 9.613], [7.493, 9.197, 9.454], [2.395, 0.167, 6.269], [1.318, 6.454, 11.926], [10.453, 5.602, 18.967], [8.362, 2.306, 6.961], [1.192, 9.221, 10.491], [4.749, 7.971, 5.552], [0.517, 7.113, 6.09], [4.431, 6.442, 5.937], [6.796, 8.393, 10.674], [0.293, 8.938, 8.089], [9.747, 2.159, 10.476], [5.069, 9.499, 6.01], [2.525, 0.28, 20.521], [6.672, 2.071, 20.411], [9.303, 0.338, 19.135], [3.788, 9.079, 22.749], [4.905, 7.331, 23.038], [6.27, 0.328, 24.511], [7.947, 5.554, 18.747], [3.786, 5.584, 22.75], [4.903, 0.33, 23.036], [5.088, 5.664, 19.059], [8.584, 3.366, 12.524], [7.569, 9.073, 24.139], [3.788, 2.082, 22.748], [10.39, 7.232, 20.935], [9.038, 5.577, 22.75], [6.314, 2.074, 22.552], [8.713, 0.324, 24.561], [2.612, 5.292, 18.721], [9.143, 7.243, 19.238], [2.32, 9.078, 24.143], [1.33, 5.539, 20.422], [3.464, 3.832, 24.562], [2.756, 2.237, 18.744], [5.255, 3.835, 20.949], [8.713, 3.822, 24.56], [4.902, 3.832, 23.036], [8.718, 7.326, 24.567], [7.565, 2.073, 24.137], [0.744, 8.766, 17.105], [2.529, 3.805, 20.835], [5.813, 0.495, 16.825], [2.317, 2.08, 24.138], [3.538, 7.183, 18.439], [1.021, 3.83, 24.512], [9.039, 9.073, 22.749], [1.435, 9.059, 20.48], [7.806, 3.789, 20.559], [10.157, 7.325, 23.041], [10.153, 3.825, 23.037], [1.068, 9.069, 22.559], [7.568, 5.574, 24.139], [7.815, 0.354, 20.643], [6.65, 9.186, 20.43], [3.469, 7.332, 24.569], [1.417, 2.042, 20.461], [9.653, 7.524, 17.156], [8.065, 2.009, 18.769], [5.297, 0.413, 20.784], [6.316, 9.072, 22.555], [6.276, 7.326, 24.512], [3.906, 3.869, 19.384], [5.377, 2.432, 18.832], [6.271, 3.828, 24.51], [2.317, 5.58, 24.142], [10.492, 0.344, 20.872], [1.064, 2.074, 22.554], [0.098, 2.049, 18.937], [9.327, 3.798, 19.042], [6.315, 5.575, 22.554], [4.994, 8.628, 19.444], [1.066, 5.574, 22.556], [2.178, 7.17, 16.824], [10.497, 3.804, 20.836], [3.463, 0.331, 24.561], [9.037, 2.073, 22.746], [7.943, 9.07, 18.825], [1.026, 7.325, 24.517], [1.022, 0.33, 24.511], [5.039, 10.022, 14.413], [6.645, 5.428, 20.342], [6.712, 5.23, 12.751], [10.153, 0.324, 23.037], [4.634, 7.951, 16.864], [7.126, 8.61, 16.251], [10.067, 0.003, 17.159], [0.051, 1.557, 12.845], [2.385, 0.244, 12.255], [9.529, 3.714, 16.983], [6.856, 3.119, 16.559], [1.355, 9.034, 15.227], [3.338, 0.15, 16.295], [4.738, 2.154, 15.069], [2.51, 7.301, 20.371], [6.098, 10.347, 11.776], [4.087, 0.272, 18.705], [4.41, 3.495, 13.187], [5.402, 4.732, 14.851], [3.456, 8.287, 15.048], [7.452, 7.285, 20.646], [10.184, 5.66, 15.465], [10.454, 8.954, 19.146], [1.066, 1.889, 16.291]]}, "structure_after_r2SCAN": {"cell_angstrom": [10.5, 10.5, 30.0], "elements": "Si O O Si O O Si O O O O O O O O O O O Si Si O Si O O O O Si Si O O Si O O Si Si O Si O Si Si O O O O Si Si O O O O O O O Si Si O O O Si Si Si O O Si O O O Si O O O Si O Hf Hf O Hf O O O Hf O O Hf O O O O O O Hf Hf Hf O O O O Hf O Hf Hf O O Hf Hf O O Hf O Hf Hf O Hf O Hf O Hf O O O O O Hf O O Hf O O O Hf O O O O O O O O O O O Hf O Hf O Ra O O O O Ra O O O O Th Th Th O Th O Ra O Ra", "tags": "11011001011100100110111101100100010001010000011110010010001101101000101011122212211221222112121122221112122112222112111122112212112121122122111211111111111111111111", "positions_angstrom": [[2.628, 9.591, 11.179], [3.166, 8.293, 12.012], [6.627, 9.704, 5.574], [9.358, 1.829, 11.979], [3.326, 6.582, 10.053], [6.718, 4.893, 7.768], [4.509, 2.993, 8.482], [5.86, 2.996, 9.361], [7.6, 8.615, 7.866], [8.223, 5.654, 14.948], [6.306, 7.279, 13.987], [3.174, 8.746, 18.114], [5.556, 5.339, 5.431], [1.045, 4.351, 6.092], [3.877, 9.888, 10.124], [8.348, 3.036, 8.432], [1.243, 9.675, 5.705], [7.674, 4.663, 10.318], [0.064, 5.997, 11.036], [0.204, 8.68, 6.482], [5.4, 2.062, 11.942], [5.304, 0.448, 15.214], [2.528, 2.718, 13.438], [10.346, 7.117, 9.923], [4.457, 6.346, 7.551], [8.262, 0.738, 12.317], [2.966, 6.685, 11.642], [7.862, 9.688, 6.651], [9.864, 2.401, 6.395], [0.228, 4.552, 10.379], [4.021, 10.445, 8.591], [7.293, 3.114, 5.983], [2.915, 6.08, 5.458], [0.575, 3.032, 9.991], [3.371, 5.82, 8.614], [4.822, 3.277, 6.902], [7.117, 3.914, 9.012], [9.087, 9.417, 9.942], [1.555, 5.878, 6.348], [6.798, 5.784, 14.243], [3.652, 4.265, 9.031], [3.831, 10.454, 5.471], [1.917, 5.953, 7.929], [3.85, 1.557, 8.681], [6.113, 4.17, 6.43], [1.803, 1.806, 12.336], [6.835, 0.205, 9.578], [9.288, 5.865, 12.047], [3.783, 5.844, 12.727], [1.891, 1.73, 6.324], [5.171, 9.845, 7.609], [1.85, 2.538, 10.881], [8.015, 0.734, 7.14], [0.844, 2.901, 6.828], [8.16, 4.692, 11.851], [9.223, 9.119, 5.973], [2.683, 10.059, 7.756], [0.941, 3.118, 8.442], [10.469, 8.702, 9.625], [7.515, 9.222, 9.436], [2.395, 0.167, 6.269], [1.377, 6.355, 11.91], [11.268, 5.218, 18.546], [8.362, 2.306, 6.961], [1.214, 9.312, 10.487], [4.749, 7.971, 5.552], [0.517, 7.113, 6.09], [4.431, 6.442, 5.937], [6.748, 8.466, 10.63], [0.293, 8.938, 8.089], [9.873, 2.026, 10.432], [5.069, 9.499, 6.01], [3.367, -0.096, 20.116], [7.504, 1.684, 19.977], [10.101, -0.036, 18.733], [4.669, 8.693, 22.331], [5.786, 6.945, 22.62], [7.152, -0.058, 24.092], [8.754, 5.14, 18.351], [4.668, 5.198, 22.332], [5.784, -0.056, 22.617], [5.911, 5.305, 18.694], [8.805, 3.318, 12.427], [8.45, 8.687, 23.721], [4.669, 1.696, 22.33], [11.234, 6.837, 20.519], [9.92, 5.191, 22.332], [7.196, 1.688, 22.134], [9.594, -0.062, 24.143], [3.449, 4.923, 18.328], [9.946, 6.844, 18.8], [3.201, 8.692, 23.725], [2.158, 5.165, 19.994], [4.345, 3.446, 24.144], [3.563, 1.858, 18.359], [6.102, 3.453, 20.54], [9.594, 3.436, 24.142], [5.784, 3.446, 22.618], [9.599, 6.94, 24.149], [8.446, 1.687, 23.718], [1.5, 8.394, 16.735], [3.376, 3.43, 20.446], [6.527, 0.259, 16.266], [3.199, 1.694, 23.72], [4.411, 6.829, 18.083], [1.903, 3.444, 24.094], [9.921, 8.687, 22.331], [2.253, 8.684, 20.059], [8.642, 3.395, 20.164], [11.038, 6.939, 22.623], [11.034, 3.439, 22.618], [1.95, 8.682, 22.141], [8.449, 5.188, 23.721], [8.66, -0.031, 20.262], [7.482, 8.798, 20.017], [4.35, 6.946, 24.151], [2.246, 1.666, 20.039], [10.428, 7.157, 16.754], [8.845, 1.616, 18.343], [6.149, 0.036, 20.358], [7.197, 8.686, 22.137], [7.157, 6.94, 24.094], [4.725, 3.49, 18.992], [6.17, 2.041, 18.436], [7.153, 3.442, 24.092], [3.198, 5.194, 23.724], [11.346, -0.039, 20.466], [1.946, 1.688, 22.136], [0.892, 1.661, 18.542], [10.136, 3.417, 18.62], [7.197, 5.189, 22.136], [5.762, 8.234, 19.165], [1.947, 5.188, 22.138], [3.003, 6.819, 16.453], [11.35, 3.423, 20.425], [4.345, -0.055, 24.142], [9.918, 1.687, 22.328], [8.709, 8.709, 18.392], [1.907, 6.939, 24.099], [1.903, -0.056, 24.093], [5.452, 9.962, 13.911], [7.486, 5.041, 19.939], [6.838, 4.978, 12.734], [11.035, -0.062, 22.619], [5.435, 7.785, 16.588], [8.092, 8.54, 15.762], [10.784, -0.413, 16.777], [0.256, 1.586, 12.83], [2.539, 0.349, 12.18], [10.271, 3.347, 16.602], [7.561, 2.951, 16.223], [2.041, 8.669, 14.863], [3.998, -0.13, 16.011], [5.15, 2.021, 14.837], [3.337, 6.923, 19.974], [6.188, 10.5, 11.691], [4.88, -0.12, 18.301], [4.686, 3.59, 13.234], [5.641, 4.839, 14.911], [4.168, 7.909, 14.781], [8.296, 6.9, 20.233], [10.853, 5.289, 15.027], [11.229, 8.569, 18.772], [1.789, 1.574, 15.985]]}, "run_times": ["melt and quench of 2 cells with the learned potential PET-MAD, 64 runs (164 atoms): 2,146 to 8,077 s each on 4 vCPUs (AMD EPYC, Intel Xeon).", "r²SCAN relaxation, 128 runs (164 atoms): 296 to 2,464 s each on 16 vCPUs (AMD EPYC, Intel Xeon).", "HSE06 single point, 4 runs (164 atoms): 992 to 1,272 s each on 16 vCPUs (Intel Xeon)."]}